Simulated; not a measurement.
{"formula": "Ba2DyBiO6", "space_group": "Fm-3m", "property": "point defect", "of": {"defect": "Dy vacancy"}, "method": {"name": "r²SCAN supercell at one k-point, searched from several starting structures in PBEsol, corrected for its size, and set against HSE06's band edges", "program": "VASP 6.6.1, with our DFT code for the band edges and the permittivity, and pydefect 0.10.1 for the correction"}, "notes": ["Only the nearest neighbours are listed, so longer bonds may be left out.", "The remaining notes are on the crystal's structure and ground state.", "A real form can lie above another if it is made at high pressure or temperature. DFT can also misrank two forms, as r²SCAN puts rutile above anatase, and hcp Co above bcc.", "Dy is calculated as trivalent, with its 4f electrons held in the core, so their moment and levels are left out. Its PAW file is pslibrary's, regenerated with an added f projector that was set by agreement with VASP.", "The gap in r²SCAN is usually too narrow, but the 4f levels that are left out, above all Pr's and Tb's, can really lie inside a wide gap, and make the real one narrower still.", "The ground state's values with spin–orbit coupling are our DFT code's without it, plus the changes that VASP finds in r²SCAN, since our DFT code can't add it with our PAW files that hold 4f electrons in the core."], "caution": "Some of these results are doubtful; see the notes after them.", "structure": {"cell": {"a": 8.605}, "sites": [["Ba", "8c", 0.25, 0.25, 0.25], ["Dy", "4a", 0, 0, 0], ["Bi", "4b", 0.5, 0.5, 0.5], ["O", "24e", 0.2571, 0, 0]], "relaxed_in": "r²SCAN", "starting_structure": "a measured one from the Crystallography Open Database"}, "values": {"stable_charges": null, "transition_levels": null, "formation_energy_with_fermi_level_at_valence_band_top_eV": null, "formation_energy_with_fermi_level_in_mid_gap_eV": null}, "ground_state": {"method": "r²SCAN", "program": "our DFT code", "energy_above_hull_meV_per_atom": 6, "magnetic_order_without_4f_moments": "none"}, "notes_on_the_results": {"notes": ["Charges from +3 to −3 were calculated, in a supercell of 60 atoms whose images lie 10.5 Å apart. There, at one mean-value k-point, away from Γ, VASP relaxed 14 defect structures with PBEsol, and then, with r²SCAN, the best at each charge that the defect held. A relaxation stops, often at its first step in the second functional, once it is predicted to gain under 4 meV more in the first or 8 meV in the second, and that gain is counted. One that runs out of steps may have up to 50 meV left. The size correction (after Kumagai and Oba) uses a static permittivity of 35.", "The band edges are HSE06's, by our DFT code, 3.8 eV apart. Aligned by the mean electrostatic potential, HSE06's valence-band top lies 0.78 eV below r²SCAN's, and its conduction-band bottom 0.30 eV above r²SCAN's, whose gap is 2.69 eV with the supercell's settings. These values leave out spin–orbit coupling, which widens the ground state's gap by 0.02 eV. The 4f electrons of Dy are held in the core, so any band edge, level or trapping that they would bring is left out. Unless it is said below, a deep level stays put while those edges move, so its depth changes by that edge's shift.", "The defect's levels aren't settled, since at a charge of 0, −1 and −3 the whole cell rearranged. Started from the same rearrangement, the perfect supercell falls by 0.50 eV in PBEsol, so at the search's rough settings the crystal itself isn't stable.", "The study goes on without counting those runs of the defect, so none of the numbers below is settled. That leaves no calculated state at a charge of 0, −1 and −3, though one there may be stable. It may lie far lower, so any formation energy below may be far too high, and any charge beyond those that were calculated is a guess. Started from the distortion around one of the defect's states, the perfect supercell falls by 0.56 eV in PBEsol, and each state's energy may hold a gain of that kind. As the Fermi level rises through the gap, the defect's charge goes from +3 to +2, then +1, then 0. (+3/+2) lies 1.00 eV above the valence-band top and 2.77 eV below the conduction-band bottom. (+2/+1) lies 1.40 eV above the valence-band top and 2.37 eV below the conduction-band bottom. (+1/0) isn't settled: at a charge of 0, not every starting structure settled in the search for a distortion that traps its electron. It isn't known whether the defect can turn negative.", "At a charge of +1, one O atom nearby moves 1.9 Å, and then has 2 O at 1.47 Å. At a charge of +2, with one unpaired electron and 88% of the atoms' spin on three O, one O atom nearby moves 1.8 Å towards the site, and then has 2 O at 1.35 to 1.38 Å. At a charge of +3, one O atom nearby moves 2.2 Å, into the empty site, and then has 2 O at 1.38 to 1.62 Å, while one other O atom moves 1.4 Å, and 4 atoms have between them formed 2 O–O bonds of 1.38 Å.", "Formation energy, not settled: 4.78 eV with the Fermi level in mid-gap (0.49 eV at the valence-band top and 6.66 eV or less at the conduction-band bottom), under the conditions of growth that favour the defect most, with a chemical potential, counted from the element at 0 K, of −8.96 eV for Dy, in equilibrium with O₂ gas at 1000 K and 1 bar and solid Ba₂BiO₄ (structure by analogy). Under the conditions that favour it least, it costs 2.01 eV more.", "At a charge of +2 the defect can capture an electron from the conduction-band bottom, which frees 2.37 eV. Its luminescence isn't settled, since its levels aren't, so these numbers are only for information. The atoms then move, by 3.0 amu^½ Å in mass-weighted distance, and give 1.04 eV to phonons, so the emission peaks at 1.33 eV. Of that relaxation, 0.39 eV is the correction for the cell's size, mostly for the ions' polarisation beyond it. The motion and its forces are only those within the cell. By the forces that set off that motion, the phonons' mean energy is 74 meV, and so the Huang–Rhys factor is 14. That makes the band 0.65 eV wide at half its height in the cold, and 0.69 eV at 300 K. The two states' parabolas cross 0.43 eV up, which is the classical barrier to capture without light. Any error in HSE06's gap passes into these energies.", "At a charge of 0, −1 and −3 at least one starting structure didn't settle, or rearranged the whole cell, and is left out. At a charge of −1 or above, the vacancy's holes can bond the anions around it in many ways. So further starting structures brought those anions together, or moved one towards the empty site. The most promising new structures, if any, were also relaxed in r²SCAN, and count where it finds them clearly lower. A still lower one isn't ruled out.", "These further numbers aren't settled. States at a charge of 0, −1 and −3 aren't counted, since the whole cell rearranged. If they are counted, then by r²SCAN's own states, at +3, +2, +1, 0, −1 and −3, (+2/−3) lies 1.36 eV above the valence-band top, the metastable (+1/0) lies 1.36 eV below the conduction-band bottom, the uncounted state at a charge of 0 misses being stable by 1.08 eV and the uncounted state at a charge of −1 misses being stable by 0.44 eV. A rearranged cell's energy may include the 0.50 eV that the perfect supercell gains too. The formation energy in mid-gap is then 2.66 eV, under the conditions of growth that favour the defect most. At a charge of 0 the search for a trapped electron found one that is bound by 1.53 eV, but only 22% of it lies on its leading atom. The distortion that traps the electron costs 0.77 eV, so that its light would peak at 1.46 eV.", "The remaining notes are on the crystal's structure and ground state.", "The crystal lies 6 meV per atom above another structure of this formula, one built by analogy with a form of Ba₂TbBiO₆, in space group C2/m."], "on_the_method": {"known_error": "This sort of defect wasn't checked systematically, but donors' levels deeper than 0.1 eV were 0.4 eV from measured ones on average, and anion vacancies' 0.6 eV; formation energies were 0.5 eV off for Schottky and Frenkel pairs, nearly all in halides, and a like calculation of neutral oxygen vacancies was 0.8 eV off."}}, "run_times": {"this_property": ["Our DFT code, r²SCAN single point (10 atoms, 4×4×4 k-mesh): 5 s on 4 vCPUs (AMD EPYC).", "Our DFT code, HSE06 single point (10 atoms, 4×4×4 k-mesh): 14 s on 16 vCPUs (AMD EPYC).", "Our DFT code, r²SCAN single point with band energies (10 atoms, 5×5×5 k-mesh, bands at 4 k-points): 7 s on 4 vCPUs (AMD EPYC).", "Our DFT code, r²SCAN DFPT Γ-point phonons, permittivity and Born charges with their ground state (10 atoms, 5×5×5 k-mesh, 6×6×6 k-mesh for the field's response in a reduced basis, 10×10×10 k-mesh for the sum of the electric susceptibility): 2.3 min on 16 vCPUs (AMD EPYC).", "pydefect, finite-size charge corrections, 29 runs: 2 to 4 s each on 4 vCPUs, summing to 80 s.", "Its runs, timed or not, include those on the perfect crystal, and any on an element, but not those behind its hull of competing phases."]}}